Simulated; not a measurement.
{"formula": "Y(ClO4)3", "space_group": "P6_3/m", "property": "refractive index and optical absorption", "method": {"name": "r²SCAN by independent particles, moved to HSE06's gap, without excitons, local fields, phonons or spin–orbit coupling", "program": "dft", "known_error": "In our tests on 54 crystals with direct gaps over 1.2 eV, it missed the refractive index measured below the gap by 3% on average, while Abbe numbers were about a quarter too high, and absorption near the edge was often only half the measured."}, "notes": ["The onsets share the error of HSE06's gap. In our tests on 19 crystals other than halides to which it gave over 6 eV, HSE06 missed the measured gap, mostly an edge of absorption, by 0.65 eV on average, and was usually too narrow.", "The remaining notes are on the crystal's structure and ground state.", "The gap in r²SCAN is typically 20 to 30% too narrow, by our tests."], "caution": "The crystal's structure or ground state is in some doubt; see the notes after the results.", "values": {"refractive_index_at_long_wavelengths": 1.64, "electronic_permittivity": 2.68, "refractive_index_at_589_nm": 1.65, "birefringence_at_long_wavelengths": 0.004, "birefringence_at_589_nm": 0.003, "abbe_number": 65, "onset_of_direct_absorption_at_1_per_μm_eV": 7.43, "onset_above_band_gap_eV": 0.09, "onset_of_direct_absorption_at_10_per_μm_eV": 7.75, "direct_absorption_at_589_nm_per_μm": 0, "efficiency_of_an_ideal_solar_cell_0.5_μm_thick_by_direct_absorption_percent": 0.0}, "structure": {"cell": {"a": 9.485, "c": 5.561}, "sites": [["Y", "2c", "1/3", "2/3", 0.25], ["Cl", "6h", 0.3936, 0.0941, 0.25], ["O", "6h", 0.0811, 0.3839, 0.25], ["O", "6h", 0.2894, 0.16, 0.25], ["O", "12i", 0.1467, 0.6468, 0.5395]], "relaxed_in": "r²SCAN", "starting_structure": "a calculated one from the Materials Cloud three-dimensional crystals database, as copied in the data set Massive Atomic Diversity"}, "ground_state": {"method": "r²SCAN", "program": "dft", "energy_above_hull_meV_per_atom": 104, "magnetic_order": "none"}, "notes_on_the_results": {"notes": ["Every transition is moved up by 1.33 eV, which makes the least direct gap 7.35 eV, as in HSE06. That is also its band gap, to within 0.02 eV.", "The transition across r²SCAN's least direct gap, at K, is weak: its Kane energy 2|p|²/m is 0.09 eV, as a mean over polarisations (0.00 across c and 0.26 along c). That is summed over the 3 transitions within about 0.03 eV of the lowest. The first transition at that point whose mean Kane energy is 1 eV or more lies 0.54 eV higher.", "The polarisations' onsets lie close together: their spread, from where one reaches 1 per μm to where all do, is 0.07 eV.", "Up to 14 eV, the mean ε₂, smoothed, has peaks of 2.2 at 8.5 eV, 5.1 at 10.8 eV, 2.7 at 12.6 eV and 2.1 at 13.8 eV.", "The remaining notes are on the crystal's structure and ground state.", "Learned potentials relaxed some other structures of this formula and put them higher, and DFT didn't calculate them, so one may still be lower."]}, "run_times": {"this_property": ["HSE06 single point with band energies (32 atoms, 16 k-points, bands at 2 k-points): 38 s on 16 vCPUs (AMD EPYC).", "r²SCAN single point with independent-particle optics, 2 runs (32 atoms, 45 k-points): 23 s (1 k-point for the optics, 75 empty bands) and 15 min (110 empty bands) on 4 vCPUs (AMD EPYC).", "Together these used 73 vCPU-minutes."]}}